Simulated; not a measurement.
{"formula": "CH6N2OS", "space_group": "P2_1/c", "property": "relaxed structure and formation energy", "method": {"name": "r²SCAN+rVV10", "program": "dft", "known_error": "On molecular and organic crystals with hydrogen in our tests, none with a Hubbard U, it put 14 formation energies 0.1 eV per atom below their measured enthalpies, and made volumes 5% too small, on average. Its competing phases and elements may have used any of our builds. Put on one zero, their energies agreed within 0.13 meV per atom in nine of ten, but about one magnetic run in fifty ended in another state."}, "notes": ["The hull is built from a list of measured and predicted phases of these elements, in the same method. Most of those were relaxed by a learned potential and then loosely by DFT, which in a few left the potential's cell as it was.", "The formation energy leaves out zero-point energy, which matters with so much hydrogen, and in our tests those of compounds rich in N–H bonds lay 0.06 to 0.19 eV per atom below their measured enthalpies.", "The cohesive energy is relative to free atoms, and not to free molecules.", "The groups are judged by their atoms' distances, and leave out bonds to metals.", "A label such as H1 counts that element's sites, in the structure's order.", "The formation energy is relative to graphite, H₂ molecules, O₂ molecules, N₂ molecules and orthorhombic S₈.", "Our list of phases has no other structure of this formula, so none was compared.", "In a crystal of molecules, the gap in r²SCAN+rVV10 was typically 35 to 45% narrower than by G₀W₀ in our tests."], "structure": {"cell": {"a": 5.945, "b": 8.855, "c": 7.856, "beta": 99.08}, "sites": [["C", "4e", 0.0514, 0.0952, 0.2146], ["H", "4e", 0.0552, 0.7177, 0.5024], ["H", "4e", 0.181, 0.5356, 0.1333], ["H", "4e", 0.233, 0.1645, 0.0298], ["H", "4e", 0.2912, 0.6305, 0.3256], ["H", "4e", 0.4382, 0.6141, 0.6369], ["H", "4e", 0.478, 0.2251, 0.4084], ["O", "4e", 0.4792, 0.6753, 0.5424], ["N", "4e", 0.0795, 0.1682, 0.0717], ["N", "4e", 0.1554, 0.5923, 0.2409], ["S", "4e", 0.2779, 0.0093, 0.3409]], "relaxed_in": "r²SCAN+rVV10", "before_relaxation": {"source": "a calculated one from the Materials Project", "space_group": "P2_1/c", "cell": {"a": 6.041, "b": 9.46, "c": 8.327, "beta": 98.71}, "sites": [["C", "4e", 0.061, 0.0973, 0.2227], ["H", "4e", 0.0491, 0.714, 0.4811], ["H", "4e", 0.1716, 0.5359, 0.1353], ["H", "4e", 0.2378, 0.1682, 0.0475], ["H", "4e", 0.2794, 0.6259, 0.3153], ["H", "4e", 0.4369, 0.6146, 0.6201], ["H", "4e", 0.4758, 0.2326, 0.4118], ["O", "4e", 0.4735, 0.6775, 0.5335], ["N", "4e", 0.0857, 0.1681, 0.0876], ["N", "4e", 0.1445, 0.5912, 0.2355], ["S", "4e", 0.2867, 0.019, 0.3388]]}}, "values": {"formation_energy_eV_per_atom": -0.48, "energy_above_hull_meV_per_atom": 33, "cohesive_energy_eV_per_atom": 3.87, "band_gap_eV": 4.05, "gap_is_direct": false, "least_direct_gap_eV": 4.11, "density_g_per_cm3": 1.53, "volume_Å3_per_atom": 9.28, "magnetic_order": "none", "covalent_groups_of_non_metals_per_formula_unit": {"CH4N2S": 1, "H2O": 1}, "dimensions_of_bonding": 0, "is_polar": false, "nearest_neighbours_Å": {"H–O": 0.98, "H–N": 1.01, "C–N": 1.33, "C–S": 1.72}, "neighbours": {"C": "2 N at 1.33 Å (118° apart) and 1 S at 1.72 Å", "H1": "1 N at 1.01 Å, facing 1 N at 2.52 Å (N–H···N 142°)", "H2": "1 N at 1.02 Å, facing 1 S at 2.49 Å (N–H···S 159°)", "H3 and H4": "1 N at 1.02 Å, facing 1 O at 1.89 to 1.93 Å (N–H···O 159 to 175°)", "H5 and H6": "1 O at 0.98 Å, facing 1 S at 2.27 Å (O–H···S 161 to 169°)", "O": "2 H at 0.98 Å (106° apart)", "N1 and N2": "2 H at 1.01 to 1.02 Å (120° apart) and 1 C at 1.33 Å", "S": "1 C at 1.72 Å"}, "lowest_mixture_of_other_formulas": [{"formula": "NH4CH2O2N", "space_group": "Ibam", "share_of_atoms": 0.5, "formation_energy_eV_per_atom": -0.731, "structure_is_from": "the Materials Project"}, {"formula": "(NH4)2S5", "space_group": "P2_1/c", "share_of_atoms": 0.227, "formation_energy_eV_per_atom": -0.3, "structure_is_from": "the Materials Project"}, {"formula": "(NH4)2S", "space_group": "Fm-3m", "share_of_atoms": 0.167, "formation_energy_eV_per_atom": -0.377, "structure_is_from": "OQMD"}, {"formula": "C3H6N6", "space_group": "P2_1/c", "share_of_atoms": 0.076, "formation_energy_eV_per_atom": -0.23}, {"formula": "C", "share_of_atoms": 0.03}], "energy_above_that_mixture_meV_per_atom": 33}, "notes_on_the_results": {"notes": ["DFT reaches this structure both by itself and after a learned potential has taken the relaxation's first steps. No distortion of lower symmetry was looked for, except any that an order of spins or orbitals brings, so the crystal may be unstable against one.", "The strongest bonds, judged by their lengths, form separate CH₄N₂S and H₂O groups, and the shortest contact between those is H–O at 1.89 Å. Between atoms other than H it is O–N at 2.90 Å.", "The relaxed crystal is itself among the listed phases, one from the Materials Project, and the Materials Project or the COD lists a sample in its space group.", "No moments survive from a start with parallel spins.", "The band gap is indirect, from the zone-boundary point k = (0.5, 0, −0.5) to Γ. The least direct gap lies at a point near k = (0.07, 0.11, 0.03). Here k is in the reciprocal axes of the conventional cell."]}, "run_times": {"relaxation_and_ground_state": ["The learned potential PET-MAD, first guess at the structure, which DFT may not use (44 atoms): 24 s on 4 vCPUs (AMD EPYC).", "r²SCAN+rVV10 single point, 2 runs (44 atoms, 24 k-points, spin-polarised): 8 to 15 s each on 16 vCPUs (AMD EPYC).", "r²SCAN+rVV10 relaxation, 4 runs (44 atoms): from 12 s (16 k-points, 8 steps) to 16 s (24 k-points, 10 steps) on 16 vCPUs (AMD EPYC), summing to 53 s.", "r²SCAN+rVV10 single point with band energies, 3 runs (44 atoms, 24 k-points): from 6 s (bands at 10 k-points) to 12 s (bands at 81 k-points) on 16 vCPUs (AMD EPYC), summing to 26 s.", "Together these used 29 vCPU-minutes."]}}